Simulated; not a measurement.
{"formula": "Cs2RbGaF6", "space_group": "Fm-3m", "property": "effective masses", "method": {"name": "r²SCAN without spin–orbit coupling or phonons, as the bare bands' conductivity masses, averaged over each edge's carriers at 300 K", "program": "The DFT code and BoltzTraP2 26.3.1", "known_error": "We have no test on bands as narrow as its holes', whose masses depend strongly on the functional, and whose real carriers often hop as small polarons, while in our tests the electrons' masses of 12 semiconductors were 8% off HSE06's."}, "notes": ["The distance to the next band is the least at one k-point, among the states within 0.1 eV of the edge.", "The remaining notes are on the crystal's structure and ground state.", "The gap of a halide in r²SCAN is typically 25 to 35% too narrow, by our tests."], "values": {"electron_mass_mₑ": 0.46, "electron_density_of_states_mass_mₑ": 0.46, "effective_density_of_conduction_states_at_300_K_per_cm3": 7.8e+18, "conduction_bottom_at": "Γ", "distance_to_the_next_conduction_band_eV": 1.42, "hole_mass_mₑ": 27, "hole_density_of_states_mass_mₑ": 44, "effective_density_of_valence_states_at_300_K_per_cm3": 7.4e+21, "valence_top_at": "Γ", "distance_to_the_next_valence_band_eV": 0.0}, "structure": {"cell": {"a": 9.154}, "sites": [["Cs", "8c", 0.25, 0.25, 0.25], ["Rb", "4a", 0, 0, 0], ["Ga", "4b", 0.5, 0.5, 0.5], ["F", "24e", 0.2922, 0, 0]], "relaxed_in": "r²SCAN", "starting_structure": "a calculated one from the Materials Project"}, "ground_state": {"method": "r²SCAN", "program": "dft", "energy_above_hull_meV_per_atom": 0, "magnetic_order": "none"}, "notes_on_the_results": {"notes": ["Three bands meet at the valence top, to within 5 meV."]}, "run_times": {"this_property": ["r²SCAN single point with band energies, 3 runs (10 atoms, 4×4×4 k-mesh): from 7 s (bands at 20 k-points) to 14 s (bands at 93 k-points) on 4 vCPUs (AMD EPYC), summing to 28 s.", "r²SCAN single point with band energies, 2 runs (10 atoms, 4×4×4 k-mesh, bands at 320 k-points): 9 to 10 s each on 16 vCPUs (AMD EPYC).", "BoltzTraP2, band interpolation and Boltzmann transport (10 atoms, 9 bands, 116 irreducible k-points): 6 s on 4 vCPUs (Intel Xeon).", "Together these used 7.3 vCPU-minutes."]}}